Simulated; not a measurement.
{"formula": "C40H24CuN6O6", "space_group": "P-1", "property": "refractive index and optical absorption", "method": {"name": "r²SCAN+rVV10 by independent particles, moved to HSE06's gap, without excitons, local fields, phonons or spin–orbit coupling", "program": "dft", "known_error": "We have no test on magnets, and in our tests on 54 other crystals with direct gaps over 1.2 eV, it missed the refractive index measured below the gap by 3% on average."}, "notes": ["In a magnet one shift for all transitions is crude, and those within an ion's own shell, which colour many such crystals, are missing. Local fields would lower the index and the absorption most for light polarised perpendicular to its chains.", "The onsets share the error of HSE06's gap. In our tests on nine magnetic oxides of copper, HSE06's gap was always wider than the measured one, by 1.4 eV on average.", "Coordinates of k are in the reciprocal axes of the conventional cell.", "The remaining notes are on the crystal's structure and ground state.", "Without a U, the gap in r²SCAN+rVV10 of a compound with moments on an open d shell can be several times too narrow.", "r²SCAN+rVV10 can choose the wrong magnetic order, or give one to a crystal that really has none."], "caution": "Some of these results are doubtful; see the notes after them.", "values": {"refractive_index_at_long_wavelengths": 1.87, "electronic_permittivity": 3.59, "refractive_index_at_589_nm": 1.95, "refractive_index_at_589_nm_by_polarisation": {"at 39° from c": 1.66, "at 26° from b": 1.72, "at 27° from a": 2.48}, "birefringence_at_long_wavelengths": 0.672, "birefringence_at_589_nm": 0.821, "abbe_number": 13, "onset_of_direct_absorption_at_1_per_μm_eV": 3.1, "onset_above_band_gap_eV": 0.09, "onset_of_direct_absorption_at_10_per_μm_eV": 3.84, "direct_absorption_at_589_nm_per_μm": 0, "efficiency_of_an_ideal_solar_cell_0.5_μm_thick_by_direct_absorption_percent": 2.0}, "structure": {"cell": {"a": 8.708, "b": 9.755, "c": 11.667, "alpha": 108.64, "beta": 96.82, "gamma": 115.21}, "sites": [["N", "2i", 0.011, 0.9496, 0.8214], ["N", "2i", 0.1896, 0.2409, 0.0557], ["N", "2i", 0.3795, 0.9402, 0.0939], ["H", "2i", -0.0007, 0.2945, -0.0066], ["H", "2i", 0.01, 0.8486, 0.4736], ["H", "2i", 0.0562, 0.6047, 0.6519], ["H", "2i", 0.1067, 0.8145, 0.2505], ["H", "2i", 0.219, 0.5926, 0.049], ["H", "2i", 0.2516, 0.109, 0.2383], ["H", "2i", 0.2596, 0.4902, 0.4469], ["H", "2i", 0.2745, 0.0039, 0.8641], ["H", "2i", 0.2831, 0.9408, 0.643], ["H", "2i", 0.3971, 0.2086, 0.1235], ["H", "2i", 0.4197, 0.9079, 0.3463], ["H", "2i", 0.4639, 0.2993, 0.846], ["Cu", "1a", 0, 0, 0], ["C", "2i", 0.0037, 0.5991, 0.2934], ["C", "2i", 0.0104, 0.8765, 0.5711], ["C", "2i", 0.0489, 0.5068, 0.348], ["C", "2i", 0.1401, 0.3467, 0.0362], ["C", "2i", 0.1361, 0.1019, 0.2677], ["C", "2i", 0.1406, 0.7435, 0.2932], ["C", "2i", 0.1439, 0.1411, 0.3954], ["C", "2i", 0.1585, 0.964, 0.7892], ["C", "2i", 0.1618, 0.9287, 0.6647], ["C", "2i", 0.1759, 0.4483, 0.7552], ["C", "2i", 0.2249, 0.5596, 0.4029], ["C", "2i", 0.2617, 0.5118, 0.0697], ["C", "2i", 0.3087, 0.196, 0.4806], ["C", "2i", 0.3167, 0.7963, 0.3478], ["C", "2i", 0.3298, 0.4865, 0.7956], ["C", "2i", 0.3605, 0.2968, 0.1107], ["C", "2i", 0.3615, 0.7055, 0.404], ["C", "2i", 0.4391, 0.5719, 0.1276], ["C", "2i", 0.4597, 0.2403, 0.5362], ["C", "2i", 0.4912, 0.463, 0.1498], ["O", "2i", 0.2341, 0.9226, 0.0372], ["O", "2i", 0.4341, 0.8458, 0.0398], ["O", "2i", 0.4647, 0.0517, 0.2036]], "relaxed_in": "r²SCAN+rVV10", "starting_structure": "a measured one from the Crystallography Open Database"}, "ground_state": {"method": "r²SCAN+rVV10", "program": "dft", "energy_above_hull_meV_per_atom": 427, "magnetic_order": "ferromagnetic", "kind_of_order_is_decided_in_this_method": false}, "notes_on_the_results": {"notes": ["Every transition is moved up by 1.32 eV, which makes the least direct gap 3.05 eV, as in HSE06. The band gap in HSE06 is 3.00 eV, and without a phonon or the flip of a spin nothing is absorbed between the two.", "The transition across r²SCAN+rVV10's least direct gap, at the zone-boundary point k = (0.5, 0, 0), is forbidden or nearly so: its Kane energy 2|p|²/m is under 0.01 eV. The first transition at that point whose mean Kane energy is 1 eV or more lies 0.80 eV higher.", "Some polarisation reaches 1 per μm at 3.06 eV, but from 3.54 to 3.70 eV none does, and only at 4.11 eV do they all. The first polarisation lies at 34° from a and the last at 17° from b, 89° apart. In between, the strongest absorption falls back to 0.10 per μm, at 3.66 eV.", "Up to 10 eV, the mean ε₂, smoothed by 0.1 eV, has peaks of 6.6 at 4.0 eV, 3.6 at 5.4 eV, 5.1 at 6.9 eV and 2.4 at 8.6 eV.", "The mean indices, the absorption, its onsets and the efficiency are from n and k averaged over the three principal polarisations, whose permittivities are the eigenvalues of the complex tensor. The electronic permittivity is the mean of those eigenvalues in the static limit, and so needn't be the mean index squared.", "Sunlight (AM1.5G) offers 1.8 mA/cm² above the band gap of 3.00 eV, of which a film 500 nm thick on a mirror, with no reflection at its front, absorbs 0.8. With only the radiative loss of a perfect absorber with that gap, a film's efficiency would be 2.0%.", "A weaker band lies below the main absorption, and the onset at 1 per μm may be either's.", "The remaining notes are on the crystal's structure and ground state.", "The magnetic order is undecided, since the lowest states are too close to rank with confidence. The spins lie 8.7 Å or more apart and hardly couple, so they would be paramagnetic at all but the lowest temperatures."]}, "run_times": {"this_property": ["HSE06 single point with band energies (77 atoms, 12 k-points, bands at 7 k-points, spin-polarised): 77 s on 32 vCPUs (AMD EPYC).", "r²SCAN+rVV10 single point with independent-particle optics (77 atoms, 60 k-points, 327 bands, k·p interpolation between the k-points, spin-polarised): 4.2 min on 16 vCPUs (AMD EPYC).", "r²SCAN+rVV10 single point with independent-particle optics (77 atoms, 60 k-points, 1 k-point for the optics, 101 empty bands, spin-polarised): 3.9 min on 16 vCPUs (AMD EPYC).", "Together these used 2.8 vCPU-hours."]}}